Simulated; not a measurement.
{"formula": "HfTe2", "space_group": "P-3m1", "property": "relaxed structure and ground state", "method": {"name": "revPBE+D3", "program": "dft", "in_general": "The crystal is relaxed with density functional theory in a plane-wave PAW code, using revPBE+D3, with spin. That is revPBE, a GGA functional, with the D3(BJ) correction for dispersion forces. DFT starts from a learned potential's guess (PET-MAD or PET-OMat) where that lies near the starting structure, and from the starting structure too where the guess goes far. A few collinear magnetic orders are tried wherever a moment survives, and the relaxation keeps the starting symmetry unless such an order lowers it. All this is at 0 K, for perfectly ordered crystals, without zero-point energy, spin–orbit coupling or a Hubbard U."}, "structure": {"cell": {"a": 3.854, "c": 6.476}, "sites": [["Hf", "1a", 0, 0, 0], ["Te", "2d", "1/3", "2/3", 0.2784]], "relaxed_in": "revPBE+D3", "starting_structure": "a calculated one from the Materials Project", "before_relaxation": {"space_group": "P-3m1", "cell": {"a": 3.992, "c": 7.032}, "sites": [["Hf", "1a", 0, 0, 0], ["Te", "2d", "1/3", "2/3", 0.2473]]}}, "values": {"volume_Å3_per_atom": 27.77, "density_g_per_cm3": 8.64, "formation_energy_eV_per_atom": -0.821, "band_gap_eV": 0.0, "magnetic_order": "none"}, "notes_on_the_results": {"notes": ["Relaxed HfTe₂: space group P-3m1, 3 atoms in the primitive cell, 27.77 Å³ per atom, 8.64 g/cm³", "Neighbours: Hf has 6 Te at 2.86 Å [HfTe₆ octahedron, angles 85 to 95°]. Te has 3 Hf at 2.86 Å. The shortest Hf–Hf distance is 3.85 Å.", "The strongest bonds, judged by their lengths, form layers, and the shortest contact between those is Te–Te at 3.63 Å.", "Formation energy: −0.821 eV per atom, from hcp Hf (space group P6_3/mmc) and trigonal Te (space group P3_121).", "Magnetism: no moments. No lower state came from starting with parallel spins.", "Band gap (revPBE+D3): none, so it is a metal. The density of states at the Fermi level, averaged over about 0.1 eV, is 0.31 per eV per atom."]}, "run_times": {"this_calculation": ["revPBE+D3 single point, 4 runs (3 atoms): from 4 s (450 k-points, light settings) to 7 s (450 k-points, spin-polarised, light settings) on 4 vCPUs (AMD EPYC), summing to 20 s.", "revPBE+D3 relaxation, 2 runs (3 atoms): 8 s (576 k-points, 5 steps) and 10 s (450 k-points, 8 steps) on 4 vCPUs (AMD EPYC).", "revPBE+D3 relaxation (3 atoms, 3,087 k-points, 5 steps): 10 s on 16 vCPUs (AMD EPYC).", "revPBE+D3 single point with band energies (3 atoms, 600 k-points, bands at 320 k-points): 6 s on 4 vCPUs (AMD EPYC).", "s-dftd3, D3 dispersion energies at several volumes (3 atoms): 1 s on 4 vCPUs (AMD EPYC).", "Together these used 5.7 vCPU-minutes."]}}